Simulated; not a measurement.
{"formula": "CaYAgSe3", "space_group": "P2_1/m", "property": "spin–orbit splittings at the band edges", "method": {"name": "r²SCAN with spin–orbit coupling", "program": "dft", "known_error": "In our tests on 11 semiconductors with no atom heavier than tellurium, r²SCAN's split-off energies were typically 5% under the measured ones (in Carrier and Wei, arXiv:cond-mat/0403409), while its gaps are usually too narrow, and its spin splittings have had only one test against measurement (Sakano et al., arXiv:1205.3005)."}, "notes": ["The bands, and so the gap, were made self-consistent with spin–orbit coupling, with no atom moved.", "The crystal has an inversion, which with time reversal keeps every level twofold, so no band's spins are split.", "Coordinates of k are in the reciprocal axes of the conventional cell.", "The remaining notes are on the crystal's structure and ground state.", "r²SCAN puts Cu's and Ag's filled d levels too high, so such a compound's gap is typically 0.6 to 1.1 eV too narrow, and can close."], "caution": "The crystal's structure or ground state is in some doubt; see the notes after the results.", "values": {"r²SCAN_gap_without_the_coupling_eV": 1.13, "r²SCAN_gap_with_the_coupling_eV": 1.11, "valence_top_at": "Γ", "conduction_bottom_at": "zone-boundary point k = (0, 0, 0.5)", "valence_spin_splitting_meV": 0, "valence_spin_splitting_coefficient_α_eV_Å": 0, "conduction_spin_splitting_meV": 0, "conduction_spin_splitting_coefficient_α_eV_Å": 0}, "structure": {"cell": {"a": 8.201, "b": 4.078, "c": 9.202, "beta": 103.26}, "sites": [["Ag", "2e", 0.0927, 0.25, 0.0823], ["Ca", "2e", 0.1974, 0.25, 0.7452], ["Y", "2e", 0.6759, 0.25, 0.6703], ["Se", "2e", 0.0877, 0.25, 0.3667], ["Se", "2e", 0.5743, 0.25, 0.3467], ["Se", "2e", 0.7312, 0.25, 0.9915]], "relaxed_in": "r²SCAN", "starting_structure": "a calculated one from the Open Quantum Materials Database"}, "ground_state": {"method": "r²SCAN", "program": "dft", "energy_above_hull_meV_per_atom": 39, "magnetic_order": "none"}, "notes_on_the_results": {"notes": ["Without the coupling, neither edge is a threefold level that lies clear of the other bands, so no split-off energy is given.", "The remaining notes are on the crystal's structure and ground state.", "The crystal's relaxation moved far from the starting structure."]}, "run_times": {"this_property": ["r²SCAN+SOC single point with band energies (12 atoms, 36 k-points, with a search for the band edges over many further k-points): 18 s on 16 vCPUs (AMD EPYC)."]}}